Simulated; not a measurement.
{"formula": "Nb6FePd", "space_group": "I4/mmm", "property": "altermagnetism and spin splitting", "method": {"name": "r²SCAN", "program": "dft", "known_error": "Its classing of a given order agreed with a second analysis for all 137 antiferromagnets in our tests, so it is as sure as the calculated order and structure."}, "notes": ["The remaining notes are on the crystal's structure and ground state.", "r²SCAN puts the magnetic metals Cr, Fe and Co too low in energy beside many of their compounds, so one that has been made can seem unstable, most of all where that element is among its competing phases.", "r²SCAN can give a metal moments that are too large, or that the real one lacks, and can choose the wrong order."], "structure": {"cell": {"a": 4.656, "c": 12.51}, "sites": [["Nb", "4e", 0, 0, 0.2466], ["Nb", "8g", 0, 0.5, 0.1233], ["Fe", "2a", 0, 0, 0], ["Pd", "2b", 0, 0, 0.5]], "relaxed_in": "r²SCAN", "starting_structure": "a calculated one from the Alexandria database"}, "values": {"is_altermagnet": false, "largest_spin_moment_within_a_sphere_μB": 2.55}, "ground_state": {"method": "r²SCAN", "program": "dft", "energy_above_hull_meV_per_atom": 102, "magnetic_order": "antiferromagnetic"}, "notes_on_the_results": {"notes": ["In the calculated order, spins are parallel out to 6.59 Å, and opposed in all of the Fe–Fe pairs at 7.07 Å and in none at 9.31 Å. The real crystal's pattern can be another.", "It isn't an altermagnet, since a translation takes one spin's atoms to the other's, which makes the two spins' bands the same at every k-point. None of the orders that were searched is one."]}}